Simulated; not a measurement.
{"formula": "La2Mn3Sb3O14", "space_group": "C2/m", "property": "orbital make-up of the electronic states", "method": {"name": "r²SCAN+U (U = 1.7 eV on Mn), with Löwdin's projections of the states", "program": "our DFT code", "known_error": "In our tests on eleven compounds of Cr to Ni, VASP's U, which acts on other orbitals than our DFT code's, gave the d states 1 to 9 points more of the valence edge, in one made the lowest empty state another band's, and moved the d states' centre up by up to 0.4 eV and the anion's p down by up to 0.6 in the five where those were compared, while another choice of orbitals often changes a share by 10 to 60% of itself."}, "notes": ["Our DFT code projects the states on free atoms' orbitals, made orthogonal by Löwdin's method, and our own script averages over energy, so counts and shares are approximate.", "A shell's centre is the mean energy of the middle 80% of its filled states, over all its element's atoms, and its marks are the means around their 10% and 90% points. Its count includes its share of the bonds, so a formally empty shell has one too.", "What a shell has below the lowest energy that is counted, as in the 2s bands of N, O and F, is left out, so its count can be short.", "Energies are from the valence-band top, and states are counted down to −12 eV, or −17 for Sb 5s. A shell may have gaps between its marks, so its centre is a mean and needn't be a level. Weight in a distant band can pull a mark far out, and the centre too.", "The U lowers the filled states of the shell that it acts on and raises the empty ones, so these figures depend on its size.", "The shares of the highest filled and the lowest empty state are means over any states that are degenerate with them. Those within 0.3 eV can differ, since a flatter band nearby can outweigh that state.", "The rest of the states lies in shells that aren't named, such as most elements' outer s, or in no orbital, as between the atoms. Most metals' empty p shells aren't projected on, so their neighbours' counts and shares take in part of that weight.", "The d shell of La is wide enough to take in part of the neighbours' states, so its weight in the filled states can be too high.", "The f shell of La is empty in the free atom, so its count is mixed in from other states, and its weight in the filled states depends much on the projection.", "These states are calculated without spin–orbit coupling, which would split Sb 5p.", "The remaining notes are on the crystal's structure and ground state.", "In our tests on oxides of divalent Mn or Ni, the gap in r²SCAN with a U was mostly too narrow, by up to 1.8 eV.", "r²SCAN+U can choose the wrong magnetic order, or give one to a crystal that really has none."], "caution": "The crystal's structure or ground state is in some doubt; see the notes after the results.", "values": {"filled_shells": {"La 5d": {"electrons_per_atom": 1.1, "centre_eV": -3.99, "lower_mark_eV": -6.2, "upper_mark_eV": -2.2}, "La 4f": {"electrons_per_atom": 0.2, "centre_eV": -2.81, "lower_mark_eV": -5.2, "upper_mark_eV": -1.4}, "Mn 3d": {"electrons_per_atom": 5.0, "centre_eV": -3.23, "lower_mark_eV": -5.1, "upper_mark_eV": -1.2}, "Sb 5s": {"electrons_per_atom": 0.7, "centre_eV": -9.58, "lower_mark_eV": -10.7, "upper_mark_eV": -6.2}, "Sb 5p": {"electrons_per_atom": 1.1, "centre_eV": -6.33, "lower_mark_eV": -8.4, "upper_mark_eV": -3.9}, "O 2p": {"electrons_per_atom": 5.0, "centre_eV": -3.76, "lower_mark_eV": -6.8, "upper_mark_eV": -1.8}}, "shares_within_0.3_eV_of_the_valence_band_top_percent": {"O 2p": 49, "Mn 3d": 42, "Sb 5p": 1, "Sb 5s": 1, "La 5d": 1, "the rest": 6}, "shares_within_0.3_eV_of_the_conduction_band_bottom_percent": {"Mn 3d": 52, "O 2p": 34, "Sb 5s": 3, "Sb 5p": 2, "the rest": 8}, "shares_of_the_highest_filled_state_percent": {"O 2p": 54, "Mn 3d": 40, "La 5d": 1, "Sb 5s": 1, "the rest": 4}, "shares_of_the_lowest_empty_state_percent": {"Mn 3d": 50, "O 2p": 31, "Sb 5s": 5, "Sb 5p": 3, "the rest": 10}, "other_spins_edge_below_the_valence_band_top_eV": 0.51, "other_spins_edge_above_the_conduction_band_bottom_eV": 0.52, "top_and_bottom_have_opposite_spins": false}, "structure": {"cell": {"a": 12.683, "b": 7.364, "c": 7.272, "beta": 124.67}, "sites": [["La", "2a", 0, 0, 0], ["La", "2c", 0, 0, 0.5], ["Mn", "2b", 0, 0.5, 0], ["Mn", "4f", 0.25, 0.25, 0.5], ["Sb", "2d", 0, 0.5, 0.5], ["Sb", "4e", 0.25, 0.25, 0], ["O", "4i", 0.1452, 0, 0.398], ["O", "4i", 0.1749, 0, 0.9169], ["O", "4i", 0.4321, 0, 0.6849], ["O", "8j", 0.1241, 0.3005, 0.6731], ["O", "8j", 0.1287, 0.2908, 0.076]], "relaxed_in": "r²SCAN+U (U = 1.7 eV on Mn)", "starting_structure": "a calculated one from the Materials Project"}, "ground_state": {"method": "r²SCAN+U", "program": "our DFT code", "energy_above_hull_meV_per_atom": 46, "magnetic_order": "ferrimagnetic", "kind_of_order_is_decided_in_this_method": false}, "notes_on_the_results": {"notes": ["The remaining notes are on the crystal's structure and ground state.", "The magnetic order is undecided, since the lowest states are too close to rank with confidence.", "The gap depends on the order: in r²SCAN+U and on the same k-points, another state, with opposed spins and no net moment, has a gap that is 0.16 eV wider.", "The electrons with a U may settle in several states, and this is the lowest that a search found in this cell."]}, "run_times": {"this_property": ["Our DFT code, r²SCAN+U single point with density of states (22 atoms, 80 k-points, 810-point k-mesh for the density of states, spin-polarised): 2.8 min on 16 vCPUs (AMD EPYC)."]}}